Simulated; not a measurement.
{"formula": "Ca2SiF8", "space_group": "C2/m", "property": "electric field gradients and quadrupole couplings", "method": {"name": "r²SCAN", "program": "dft", "known_error": "In our tests on 74 crystals, 83 quadrupole couplings of various elements lay typically 10% from the measured ones, and within 25% four times in five, though small ones can be far off."}, "notes": ["The gradients are for atoms at rest. Vzz is the tensor's principal value of largest size. A coupling is the size of eQVzz/h, for the isotope's tabulated quadrupole moment Q (Stone, IAEA, INDC(NDS)-0833, 2021). A site's number counts its element's sites in the structure's order.", "The remaining notes are on the crystal's structure and ground state.", "The gap of a halide in r²SCAN is typically 25 to 35% too narrow, by our tests."], "values": {"sites": {"Ca": {"Vzz_1e21_V_per_m2": 3.49, "asymmetry": 0.4, "Vzz_axis": "along b", "isotope": "43Ca", "quadrupole_coupling_size_MHz": 3.44, "highest_NQR_line_MHz": 0.726}, "Si": {"Vzz_1e21_V_per_m2": -2.79, "asymmetry": 0.14}, "F1": {"Vzz_1e21_V_per_m2": 13.6, "asymmetry": 0.14}, "F2": {"Vzz_1e21_V_per_m2": 2.22, "asymmetry": 0.33}, "F3": {"Vzz_1e21_V_per_m2": 12.6, "asymmetry": 0.34}}}, "structure": {"cell": {"a": 9.183, "b": 7.021, "c": 4.434, "beta": 109.47}, "sites": [["Ca", "4i", 0.3373, 0, 0.6474], ["Si", "2a", 0, 0, 0], ["F", "4i", 0.1127, 0, 0.7777], ["F", "4i", 0.4059, 0, 0.1948], ["F", "8j", 0.1168, 0.1705, 0.2411]], "relaxed_in": "r²SCAN", "starting_structure": "a calculated one from the Alexandria database"}, "ground_state": {"method": "r²SCAN", "program": "dft", "energy_above_hull_meV_per_atom": 16, "magnetic_order": "none"}, "run_times": {"this_property": ["r²SCAN single point with electric field gradients (11 atoms, 288 k-points): 7 s on 4 vCPUs (AMD EPYC)."]}}